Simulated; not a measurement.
{"material": "amorphous SiO₂/largely crystalline HfO₂ with an oxide layer of 75% In and 25% Ge", "family": "dipole layers between amorphous silica and largely crystalline hafnia", "design": {"dopant": "Ge", "codopant": "In", "share": 75}, "added_cations_1e14_per_cm2": {"Ge": 1.81, "In": 5.44}, "method": "Learned potentials made this structure. NEP89 quenched the two films, and PET-MAD relaxed them, and then, with every mass set to 25 u, melted the middle of the stack at 5000 K, held it at 3200 K for 4.5 ps, cooled it to 1400 K in 9 ps and then to 100 K, and relaxed it. r²SCAN at 500 eV (PAW, Γ point, dipole correction) then relaxed it for up to 12 steps, towards 0.12 eV/Å. Atoms tagged 0 stayed where the potentials put them, and those tagged 2 moved as one body. The undoped stacks' and crystalline oxides' values were calculated beforehand in the DFT code, with the same PAW files. A threshold shift is the vacuum step of a blank, which is the same stack with a layer of HfO₂, less this stack's.", "check_against_measurements": "This method missed its check: for six elements, differences between mean shifts were 0.32 V off, where 0.25 was allowed and predicting no change gives 0.44. That supports a large change's direction, and not its size. The other quantities are unchecked. No measured shift was compared for Ge. No measured shift was compared for In.", "limits": "There is no silicon channel, gate metal or fixed charge, and the layer was put at the interface by hand. The potentials have no explicit long-range electrostatics. PET-MAD's energies favour large dipoles more than r²SCAN's do, so it probably exaggerates differences between layers. The slab's free faces can set its gap. The melt's height is fixed by an assumed volume for each oxide, which the added thickness mostly repeats.", "note": "This is one small glass. Its step scatters from glass to glass by 0.6 to 1.2 V, depending on the layer, so only the mean of many is a prediction. A state's shares are as the DFT code divides it among the atoms, and another division would give other shares.", "zero_of_the_shifts": "The blank only adds HfO₂ to HfO₂, which should shift nothing, yet its vacuum step lies 0.26 ± 0.05 V from that of the stack with no layer, for an unknown cause. So the zero of these shifts is unsure by about that much, and those from the blank were mostly more negative than the measured ones. This layer's mean shift is negative from the blank and positive from the stack with no layer, so the calculation doesn't show which way it moves a threshold.", "threshold_shift_of_all_cells_V": {"mean": -0.143, "standard_error": 0.076, "cells": 127, "mean_from_the_stack_with_no_layer": 0.118}, "r2SCAN": {"vacuum_step_hafnia_less_silica_eV": -1.761, "slab_gap_eV": 2.772, "highest_filled_state_shares": {"O": 0.95, "Si": 0.02, "Hf": 0.0, "In": 0.02, "Ge": 0.0}, "lowest_empty_state_shares": {"O": 0.55, "Si": 0.03, "Hf": 0.08, "In": 0.11, "Ge": 0.24}, "threshold_shift_V": -0.1, "largest_force_left_eV_per_angstrom": 0.1, "dopants": {"Ge": {"effective_coordination_number": 4.32, "oxygen_bond_angstrom": 1.815, "share_of_its_oxygens_on_Si": 0.43, "share_of_its_oxygens_on_Hf": 0.57}, "In": {"effective_coordination_number": 4.46, "oxygen_bond_angstrom": 2.106, "share_of_its_oxygens_on_Si": 0.56, "share_of_its_oxygens_on_Hf": 0.56}}, "Si_O_Si_bridges": 38, "oxygens_on_one_Si": 20, "O_O_bonds": 0}, "structure_from_the_learned_potentials": {"cell_angstrom": [10.5, 10.5, 29.0], "elements": "O O O O Si O Si O O O O O Si O O Si Si Si O Si Si O O O Si O Si O O Si O O O Si O O O O O Si Si O O Si O O O O O Si Si O O O O O O Si Si O Si O O O Si Si O O Si O O Si O Hf Hf O O O O O O O O O O O O Hf O O Hf Hf O O O Hf Hf O O Hf O Hf Hf O Hf Hf Hf Hf O O Hf O Hf O O O O O O O O O O Hf O O O O Hf Hf Hf Hf O O O O Hf O Hf O O Hf O O O In O O O Ge In O O O O In Ge O In In O O In O O", "tags": "010011110010000101000110111100010010000011101100100010111111000110101101212112222211122112221222111211121121112222121111211121222112122222212111111111111111111111111", "positions_angstrom": [[7.958, 3.794, 7.596], [6.098, 8.5, 9.974], [5.118, 6.359, 5.296], [9.864, 5.05, 6.045], [3.014, 9.448, 9.634], [0.9, 3.267, 9.877], [3.725, 4.929, 10.322], [7.822, 0.46, 10.076], [9.252, 0.925, 7.748], [0.346, 1.408, 5.615], [4.878, 6.051, 10.006], [6.62, 9.999, 7.61], [1.799, 3.466, 8.559], [5.679, 4.941, 7.385], [5.818, 0.955, 5.437], [9.771, 8.07, 12.265], [1.825, 1.175, 6.292], [3.136, 1.277, 14.758], [1.164, 7.209, 6.503], [4.845, 2.131, 5.988], [5.746, 4.946, 5.752], [6.436, 3.508, 9.687], [3.79, 0.163, 15.818], [1.703, 10.051, 6.298], [1.157, 4.052, 11.324], [8.012, 5.042, 14.503], [6.228, 6.93, 10.368], [5.347, 1.599, 11.399], [5.318, 7.782, 7.626], [0.31, 5.913, 7.077], [3.46, 8.271, 5.951], [2.27, 5.274, 10.987], [8.858, 8.914, 8.777], [5.643, 9.071, 8.559], [3.239, 8.284, 10.751], [2.117, 8.838, 8.376], [7.311, 4.863, 5.288], [4.976, 3.59, 5.236], [1.847, 2.175, 7.58], [2.095, 8.552, 6.778], [9.009, 7.358, 9.295], [8.947, 7.202, 13.334], [10.17, 0.25, 10.184], [9.296, 1.217, 6.118], [6.99, 9.064, 14.269], [3.323, 3.928, 9.055], [4.357, 10.012, 8.877], [9.771, 6.56, 8.102], [7.6, 6.548, 9.531], [6.4, 3.652, 8.069], [5.002, 7.804, 6.026], [8.697, 2.614, 5.542], [9.767, 7.496, 10.741], [8.28, 0.032, 5.569], [8.952, 9.56, 12.237], [9.765, 2.622, 14.606], [10.274, 4.61, 11.923], [9.001, 10.49, 9.008], [8.958, 0.4, 11.271], [0.222, 7.157, 15.809], [6.719, 10.214, 5.973], [3.318, 1.574, 5.714], [5.481, 2.404, 7.498], [1.821, 2.957, 12.287], [0.361, 2.659, 15.732], [8.514, 4.124, 6.1], [2.459, 0.163, 10.589], [6.064, 8.851, 5.348], [5.878, 3.098, 11.165], [6.854, 3.627, 12.375], [1.253, 4.799, 7.81], [4.564, 5.908, 15.439], [6.308, 2.38, 21.94], [9.039, 9.198, 19.604], [7.772, 2.378, 23.333], [10.495, 9.204, 17.988], [10.477, 2.244, 17.313], [1.054, 5.88, 21.944], [1.055, 9.385, 21.94], [1.057, 2.384, 21.95], [9.03, 9.394, 21.743], [3.819, 7.634, 23.699], [4.855, 9.11, 17.764], [10.089, 0.383, 20.037], [5.046, 7.462, 15.949], [6.625, 4.126, 23.762], [3.782, 9.395, 21.744], [3.977, 9.428, 19.646], [6.972, 1.833, 14.729], [3.817, 4.132, 23.71], [5.195, 7.629, 22.234], [7.777, 5.877, 23.332], [4.08, 2.484, 14.33], [1.38, 7.633, 23.752], [9.033, 2.381, 21.751], [5.189, 0.631, 22.232], [6.074, 4.17, 18.181], [9.451, 10.481, 15.241], [2.187, 5.609, 18.5], [10.439, 0.633, 22.235], [5.032, 0.574, 20.151], [9.111, 5.484, 16.1], [6.498, 7.805, 17.86], [6.63, 7.628, 23.758], [3.843, 6.109, 19.652], [7.029, 7.101, 13.799], [7.777, 9.382, 23.329], [3.897, 2.185, 19.522], [5.337, 6.098, 18.267], [2.057, 2.775, 18.946], [2.527, 5.88, 23.329], [6.304, 9.38, 21.944], [2.526, 2.382, 23.338], [9.065, 4.132, 23.706], [7.19, 4.33, 19.844], [1.373, 0.63, 23.762], [6.539, 6.93, 11.943], [10.274, 4.238, 20.008], [7.878, 7.212, 16.329], [2.742, 0.317, 18.953], [9.064, 0.63, 23.708], [2.41, 8.159, 16.867], [10.083, 5.983, 18.077], [7.961, 0.353, 14.06], [6.622, 0.631, 23.758], [2.58, 7.859, 19.626], [3.815, 0.633, 23.706], [1.376, 4.134, 23.764], [10.442, 7.633, 22.23], [8.673, 5.522, 19.681], [1.045, 7.443, 18.422], [10.441, 4.13, 22.238], [7.976, 4.632, 17.445], [9.032, 5.883, 21.746], [9.069, 7.634, 23.7], [3.784, 5.878, 21.746], [2.526, 9.385, 23.328], [3.782, 2.385, 21.752], [5.189, 4.127, 22.238], [5.152, 2.454, 18.07], [6.306, 5.876, 21.947], [0.787, 4.129, 18.306], [4.529, 4.178, 19.928], [5.347, 5.762, 14.035], [8.716, 1.5, 12.406], [3.321, 1.748, 11.707], [5.094, 7.727, 20.119], [5.213, 4.621, 16.215], [4.475, 3.951, 11.402], [1.891, 7.298, 15.29], [8.894, 3.626, 13.008], [2.985, 8.423, 14.469], [2.917, 5.855, 15.391], [10.325, 7.678, 20.08], [2.82, 0.466, 13.365], [5.868, 3.512, 14.371], [3.911, 8.957, 16.174], [7.793, 9.432, 17.994], [9.177, 8.874, 16.309], [2.446, 9.166, 12.393], [0.726, 8.253, 12.923], [1.768, 1.871, 15.479], [0.849, 0.845, 18.514], [0.419, 4.303, 16.181], [7.772, 7.341, 19.377]]}, "structure_after_r2SCAN": {"cell_angstrom": [10.5, 10.5, 29.0], "elements": "O O O O Si O Si O O O O O Si O O Si Si Si O Si Si O O O Si O Si O O Si O O O Si O O O O O Si Si O O Si O O O O O Si Si O O O O O O Si Si O Si O O O Si Si O O Si O O Si O Hf Hf O O O O O O O O O O O O Hf O O Hf Hf O O O Hf Hf O O Hf O Hf Hf O Hf Hf Hf Hf O O Hf O Hf O O O O O O O O O O Hf O O O O Hf Hf Hf Hf O O O O Hf O Hf O O Hf O O O In O O O Ge In O O O O In Ge O In In O O In O O", "tags": "010011110010000101000110111100010010000011101100100010111111000110101101212112222211122112221222111211121121112222121111211121222112122222212111111111111111111111111", "positions_angstrom": [[7.958, 3.794, 7.596], [6.1, 8.492, 9.976], [5.118, 6.359, 5.296], [9.864, 5.05, 6.045], [3.03, 9.406, 9.616], [0.912, 3.247, 9.88], [3.747, 4.869, 10.342], [7.835, 0.424, 10.094], [9.252, 0.925, 7.748], [0.346, 1.408, 5.615], [4.886, 6.0, 10.019], [6.62, 9.999, 7.61], [1.799, 3.466, 8.559], [5.679, 4.941, 7.385], [5.818, 0.955, 5.437], [9.746, 7.91, 12.235], [1.825, 1.175, 6.292], [3.165, 0.964, 14.688], [1.164, 7.209, 6.503], [4.845, 2.131, 5.988], [5.746, 4.946, 5.752], [6.456, 3.469, 9.672], [3.827, -0.163, 15.714], [1.703, 10.051, 6.298], [1.192, 3.976, 11.344], [8.033, 4.798, 14.384], [6.212, 6.914, 10.362], [5.299, 1.472, 11.28], [5.318, 7.782, 7.626], [0.31, 5.913, 7.077], [3.46, 8.271, 5.951], [2.307, 5.201, 11.052], [8.858, 8.914, 8.777], [5.643, 9.071, 8.559], [3.294, 8.189, 10.668], [2.117, 8.838, 8.376], [7.311, 4.863, 5.288], [4.976, 3.59, 5.236], [1.847, 2.175, 7.58], [2.095, 8.552, 6.778], [8.984, 7.347, 9.269], [8.922, 7.028, 13.289], [10.183, 0.188, 10.191], [9.296, 1.217, 6.118], [7.026, 8.821, 14.334], [3.319, 3.927, 9.051], [4.357, 10.012, 8.877], [9.771, 6.56, 8.102], [7.578, 6.536, 9.515], [6.4, 3.652, 8.069], [5.002, 7.804, 6.026], [8.697, 2.614, 5.542], [9.767, 7.401, 10.699], [8.28, 0.032, 5.569], [8.924, 9.4, 12.21], [9.759, 2.482, 14.596], [10.311, 4.528, 11.955], [9.009, 10.486, 9.006], [8.972, 0.268, 11.276], [0.26, 6.803, 15.625], [6.719, 10.214, 5.973], [3.318, 1.574, 5.714], [5.481, 2.404, 7.498], [1.823, 2.85, 12.293], [0.419, 2.378, 15.657], [8.514, 4.124, 6.1], [2.434, 0.06, 10.597], [6.064, 8.851, 5.348], [5.862, 2.962, 11.096], [6.882, 3.376, 12.307], [1.253, 4.799, 7.81], [4.583, 5.558, 15.279], [6.369, 1.995, 21.777], [9.104, 8.832, 19.445], [7.834, 1.992, 23.17], [10.548, 8.82, 17.824], [10.514, 1.923, 17.214], [1.116, 5.495, 21.781], [1.117, 9.0, 21.777], [1.119, 1.998, 21.787], [9.092, 9.008, 21.58], [3.88, 7.249, 23.536], [4.908, 8.727, 17.598], [10.168, 0.001, 19.884], [5.109, 7.105, 15.764], [6.686, 3.74, 23.599], [3.843, 9.009, 21.581], [4.027, 9.048, 19.483], [6.988, 1.554, 14.748], [3.879, 3.747, 23.547], [5.256, 7.243, 22.071], [7.839, 5.492, 23.169], [4.111, 2.144, 14.169], [1.442, 7.248, 23.589], [9.095, 1.996, 21.588], [5.25, 0.245, 22.069], [6.136, 3.787, 18.023], [9.519, 10.23, 15.21], [2.264, 5.24, 18.374], [10.5, 0.248, 22.072], [5.083, 0.186, 19.993], [9.194, 5.099, 15.964], [6.576, 7.444, 17.717], [6.692, 7.243, 23.595], [3.928, 5.731, 19.487], [7.025, 6.848, 13.801], [7.839, 8.997, 23.166], [3.969, 1.798, 19.358], [5.423, 5.729, 18.119], [2.122, 2.388, 18.82], [2.589, 5.495, 23.166], [6.366, 8.994, 21.781], [2.587, 1.996, 23.175], [9.126, 3.747, 23.543], [7.234, 3.944, 19.696], [1.435, 0.245, 23.598], [6.504, 6.895, 11.943], [10.325, 3.873, 19.875], [7.953, 6.842, 16.196], [2.805, -0.065, 18.762], [9.126, 0.244, 23.544], [2.46, 7.817, 16.716], [10.145, 5.622, 17.938], [8.0, 0.096, 14.069], [6.683, 0.245, 23.595], [2.65, 7.477, 19.477], [3.877, 0.248, 23.543], [1.438, 3.749, 23.601], [10.504, 7.248, 22.068], [8.718, 5.137, 19.518], [1.111, 7.069, 18.286], [10.503, 3.745, 22.075], [8.038, 4.277, 17.313], [9.093, 5.498, 21.584], [9.131, 7.249, 23.537], [3.846, 5.493, 21.583], [2.588, 9.0, 23.165], [3.844, 2.0, 21.589], [5.251, 3.742, 22.074], [5.219, 2.065, 17.906], [6.367, 5.491, 21.784], [0.876, 3.766, 18.205], [4.593, 3.793, 19.757], [5.385, 5.406, 13.89], [8.762, 1.317, 12.457], [3.308, 1.608, 11.752], [5.166, 7.364, 19.956], [5.198, 4.272, 16.084], [4.499, 3.855, 11.382], [1.932, 6.981, 15.142], [8.927, 3.428, 12.913], [3.044, 8.104, 14.328], [2.943, 5.534, 15.21], [10.399, 7.314, 19.928], [2.749, 0.21, 13.31], [5.9, 3.2, 14.254], [3.966, 8.616, 16.012], [7.84, 9.067, 17.854], [9.244, 8.51, 16.122], [2.437, 8.939, 12.324], [0.702, 8.082, 12.888], [1.816, 1.574, 15.42], [0.904, 0.467, 18.34], [0.562, 4.0, 16.115], [7.844, 6.968, 19.236]]}, "run_times": ["melt and quench of 2 cells with the learned potential PET-MAD, 64 runs (165 atoms): 2,403 to 6,592 s each on 4 vCPUs (AMD EPYC, Intel Xeon).", "r²SCAN relaxation, 128 runs (165 atoms): 144 to 1,420 s each on 16 vCPUs (AMD EPYC, Intel Xeon).", "HSE06 single point, 4 runs (165 atoms): 436 to 690 s each on 16 vCPUs (AMD EPYC, Intel Xeon)."]}